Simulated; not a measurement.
{"formula": "YZr2Ga", "space_group": "Cmcm", "property": "optical response and colour of a metal", "method": {"name": "r²SCAN", "program": "dft", "known_error": "In our tests on 21 metals, its reflectance near 633 nm missed the measured one by 4 percentage points in the median, but by 19 to 28 in copper, TiN and AuAl₂, and in an earlier test by 38 in VN."}, "notes": ["The spectrum is that of independent particles, without local fields or spin–orbit coupling. The free electrons' damping isn't calculated, but taken as 0.1 eV. The transitions between bands are smeared by 0.1 eV, and their lifetimes, which would smooth peaks and dips, are left out.", "A reflectance is a flat surface's at normal incidence, and the colour is that of its mirror reflection in daylight. They and ε are means over polarisations. The film is free-standing and has that mean ε, and the sunlight is AM1.5G. The sphere is far smaller than the wavelength, and a value for a range is a mean over photon energy. The dip is the lowest clear local minimum from 390 to 750 nm, and its place is only rough.", "The lowest plasmon is taken as the first energy at which ε₁ rises through zero with an ε₂ under 2, or under 5 if that zero is sharp. The strongest peak of energy loss can lie far higher. Over 8 eV ε₁ often grazes zero, so the plasmon can be many eV wide, and another zero could have counted. Its energy hasn't been tested against measurement."], "values": {"unscreened_plasma_energy_of_free_electrons_eV": 2.97, "least_unscreened_plasma_energy_over_polarisations_eV": 2.23, "polarisation_of_plasmon_and_onset": "along c", "lowest_plasmon_eV": 14.09, "interband_onset_eV": null, "reflectance_percent": {"450 nm": 52, "550 nm": 47, "633 nm": 55, "650 nm": 57}, "permittivity_at_633_nm": {"ε1": -4.9, "ε2": 14}, "dip_in_reflectance": {"wavelength_nm": 520, "reflectance_percent": 45}, "interband_ε2": {"0.5 eV": 77, "0.75 eV": 49, "1 eV": 45, "1.25 eV": 33, "1.5 eV": 22, "2 eV": 13, "3 eV": 13, "5 eV": 6.0}, "plasmonic_quality_−ε1/ε2_at_633_nm": 0.36, "colour_CIELAB": {"L*": 75, "a*": 7, "b*": -2, "C*": 7}, "sunlight_absorbed_by_an_opaque_piece_percent": 40, "daylight_through_a_10_nm_film_percent": 33, "width_of_hyperbolic_range_eV": 0.0, "absorption_of_a_small_sphere_in_water_um2_per_um3": {"400 to 700 nm": 18, "700 to 1350 nm": 5.3}, "mean_interband_ε2_from_800_to_2500_nm": 42}, "structure": {"cell": {"a": 4.311, "b": 20.79, "c": 4.228}, "sites": [["Y", "4c", 0, 0.1938, 0.25], ["Zr", "4c", 0, 0.5562, 0.25], ["Zr", "4c", 0, 0.941, 0.25], ["Ga", "4c", 0, 0.3416, 0.25]], "relaxed_in": "r²SCAN", "starting_structure": "a calculated one from the Alexandria database"}, "ground_state": {"method": "r²SCAN", "program": "dft", "energy_above_hull_meV_per_atom": 44, "magnetic_order": "none"}, "notes_on_the_results": {"notes": ["The free electrons' plasma energy is 2.97 eV (3.2 along a, 2.2 along b and 3.3 along c). The plasmon is given for light polarised along c, where the crystal conducts best. That polarisation's ε₁ first rises through zero at 2.09 eV, but with an ε₂ of 11 that is too damped to count as a plasmon. The lowest zero that is sharp, or has little loss, is the plasmon at 14.09 eV.", "Up to 8 eV, the mean ε₂ of the transitions between bands has local peaks of 15 at 2.7 eV and 7.9 at 5.6 eV. For light polarised along c, the ε₂ of the transitions between bands is already over 1 at 0.3 eV, the lowest energy that is looked at, so no onset is given. A clear window, in which it stays under 1 just above the plasmon, is looked for only where the plasmon lies under 5 eV.", "At 633 nm, by axis, ε is −0.77 + 13i along a, −12 + 16i along b and −1.9 + 12i along c. Depending on the polarisation, it reflects 48% along a, 68% along b and 48% along c, a contrast of 20 points.", "The absorption of a small sphere of it in water has no strong, clear peak between 0.5 and 5 eV, but rises to 69 μm² per μm³ by 5 eV. The sphere's plasmon needs ε₁ near −3.5 and a small ε₂.", "From 4.41 eV to 5.97 eV, ε₁ is negative for one polarisation and positive for another, and that is the widest of several such stretches. But to count as hyperbolic it has to be larger in size than ε₂ in both, and no such range is 0.05 eV wide. Within that stretch it comes nearest at 5.02 eV, where ε is −1.4 + 6.6i along a, 1.4 + 4.7i along b and −2.0 + 6.7i along c."]}, "run_times": {"this_property": ["r²SCAN single point with independent-particle optics (8 atoms, 360 k-points, 180-point k-mesh for the optics, 134 bands, k·p interpolation between the k-points): 78 s on 4 vCPUs (AMD EPYC)."]}}